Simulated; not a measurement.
{"formula": "Al2BiSb", "space_group": "I-42d", "property": "band gap", "method": {"name": "HSE06, without phonons or spin–orbit coupling, but for the values that name the coupling", "program": "dft", "known_error": "In our tests on 56 compounds of Tl, Pb or Bi, HSE06 without spin–orbit coupling missed the measured gap by 0.5 eV on average, and was usually too wide."}, "notes": ["The change that spin–orbit coupling makes to the gap is from HSE06 made self-consistent with it.", "In our tests on 16 gaps under 4 eV, HSE06 with the coupling was 0.2 eV narrower than measured on average, and it can be 1 eV narrower in an ionic crystal.", "The remaining notes are on the crystal's structure and ground state.", "The ground state's two gaps alone don't show whether spin–orbit coupling has inverted the bands."], "values": {"band_gap_eV": 1.27, "gap_type": "direct", "valence_top_at": "Γ", "conduction_bottom_at": "Γ", "least_direct_gap_eV": 1.27, "band_gap_with_spin_orbit_eV": 0.85, "least_direct_gap_with_spin_orbit_eV": 0.85}, "structure": {"cell": {"a": 6.247, "c": 12.489}, "sites": [["Al", "8d", 0.2591, 0.25, 0.125], ["Bi", "4a", 0, 0, 0], ["Sb", "4b", 0, 0, 0.5]], "relaxed_in": "r²SCAN+rVV10", "starting_structure": "a calculated one from the Alexandria database"}, "ground_state": {"method": "r²SCAN+rVV10", "program": "dft", "energy_above_hull_meV_per_atom": 14, "band_gap_eV": 1.1, "band_gap_with_spin_orbit_eV": 0.71, "magnetic_order": "none"}, "run_times": {"this_property": ["HSE06 single point with band energies (8 atoms, 75 k-points, bands at 3 k-points): 32 s on 16 vCPUs (AMD EPYC).", "HSE06+SOC single point (8 atoms, 75 k-points): 50 s on 16 vCPUs (AMD EPYC).", "Together these used 22 vCPU-minutes."]}}